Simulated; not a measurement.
{"formula": "Ag2UV2Se6", "space_group": "C2/m", "property": "refractive index and optical absorption", "method": {"name": "r²SCAN by independent particles, moved to HSE06's gap, without excitons, local fields, phonons or spin–orbit coupling", "program": "dft", "known_error": "We have no test on magnets, and in our tests on 54 other crystals with direct gaps over 1.2 eV, it missed the refractive index measured below the gap by 3% on average."}, "notes": ["Spin–orbit coupling, which is left out, splits a partly filled f shell, and may change the gap and this spectrum markedly.", "HSE06 can open a false gap in a magnetic chalcogenide, pnictide or intermetallic compound of V, Cr, Fe, Co or Ni that is really a metal, or make a real gap far too wide: in one of our tests three times the measured one.", "The onsets share the error of HSE06's gap. We have no test on such magnets, and in our tests on four magnetic dioxides of actinides HSE06 missed the measured gap by 0.3 eV on average.", "Coordinates of k are in the reciprocal axes of the conventional cell.", "The remaining notes are on the crystal's structure and ground state.", "A partly filled 5f shell has several states in r²SCAN, and a calculation can end in one that is up to 0.1 eV per atom above the lowest, with another gap and another ranking of the magnetic orders.", "The ground state's moments on uranium are the spins alone, without the orbital moments that spin–orbit coupling brings. The real moments on uranium, and their order, may be quite different, or they may vanish.", "r²SCAN puts the filled 5f levels of uranium too high and the empty ones too low, so the real gap may be much wider than r²SCAN's.", "r²SCAN can choose the wrong magnetic order, or give one to a crystal that really has none."], "caution": "Some of these results are doubtful; see the notes after them.", "structure": {"cell": {"a": 6.659, "b": 11.277, "c": 6.828, "beta": 97.19}, "sites": [["Ag", "4g", 0, 0.1279, 0], ["U", "2c", 0, 0, 0.5], ["V", "4h", 0, 0.3478, 0.5], ["Se", "4i", 0.3219, 0, 0.2637], ["Se", "8j", 0.2055, 0.1824, 0.7142]], "relaxed_in": "r²SCAN", "starting_structure": "a calculated one from the Alexandria database"}, "values": {"refractive_index_at_long_wavelengths": 3.41, "electronic_permittivity": 11.6, "refractive_index_at_589_nm": 2.94, "refractive_index_at_589_nm_by_polarisation": {"at 11° from a": 2.92, "along b": 2.89, "at 19° from c": 3.08}, "birefringence_at_long_wavelengths": 0.827, "birefringence_at_589_nm": 0.181, "abbe_number": null, "onset_of_direct_absorption_at_1_per_μm_eV": 0.93, "onset_above_band_gap_eV": 0.08, "onset_of_direct_absorption_at_10_per_μm_eV": 1.1, "direct_absorption_at_589_nm_per_μm": 20, "efficiency_of_an_ideal_solar_cell_0.5_μm_thick_by_direct_absorption_percent": 26.7}, "ground_state": {"method": "r²SCAN", "program": "dft", "energy_above_hull_meV_per_atom": 6, "magnetic_order": "ferromagnetic", "kind_of_order_is_decided_in_this_method": false}, "notes_on_the_results": {"notes": ["Every transition is moved up by 0.51 eV, which makes the least direct gap 0.92 eV, as in HSE06. The band gap in HSE06 is 0.85 eV, and without phonons nothing is absorbed between the two.", "The transition across r²SCAN's least direct gap, at the zone-boundary point k = (0, 1, 0), is weak: its Kane energy 2|p|²/m is 0.26 eV, as a mean over polarisations. The first transition at that point whose mean Kane energy is 1 eV or more lies 1.69 eV higher.", "Some polarisation reaches 1 per μm at 0.92 eV, and at 1.20 eV all of them do, a spread of 0.28 eV. The first polarisation lies along b and the last at 36° from c, 90° apart.", "Up to 8 eV, the mean ε₂, smoothed by 0.1 eV, has peaks of 6.8 at 1.9 eV and 10 at 4.2 eV.", "Light of 589 nm lies above the direct gap, so the index there is the real part of a complex one, which we haven't tested and which can change fast with the wavelength. The mean index rises by 0.0117 from 656 to 486 nm, for an Abbe number of 164.8, which doesn't count, since the crystal absorbs at or near those wavelengths.", "Sunlight (AM1.5G) offers 52.4 mA/cm² above the band gap of 0.85 eV, of which a film 500 nm thick on a mirror, with no reflection at its front, absorbs 51.6 by direct transitions. With only the radiative loss of a perfect absorber with that gap, a film's efficiency would be 26.7%. That is as uncertain as the absorption near the edge.", "The shift exceeds the gap that it corrects, so the strength of the absorption near the edge is uncertain. Where that absorption is strong, the index is uncertain too, even at long wavelengths. In a magnet one shift for all transitions is crude, and those within an ion's own shell, which colour many such crystals, are missing. With uranium, spin–orbit coupling could lower the edge by anything from almost nothing to about 1.2 eV, and no value from this spectrum is corrected for that. If p, d or f levels of uranium form a band edge, spin–orbit coupling mixes them, which can brighten a weak or forbidden transition, though not one that parity forbids, and can shrink the spread between polarisations. r²SCAN misplaces the f levels of uranium, so the transitions from or to them are unreliable.", "The remaining notes are on the crystal's structure and ground state.", "The magnetic order is undecided, since the lowest states are too close to rank with confidence.", "The gap depends on the order: in r²SCAN and on the same k-points, another state, with opposed spins and no net moment, has a gap that is 0.06 eV wider."]}, "run_times": {"this_property": ["HSE06 single point with band energies, 3 runs (11 atoms, 30 k-points, spin-polarised): from 6.2 min (bands at 5 k-points) to 11 min (bands at 8 k-points) on 16 vCPUs (Intel Xeon), summing to 23 min.", "PBEsol+U single point, 4 runs (11 atoms, 12 k-points, spin-polarised): 21 s to 2.3 min each on 4 vCPUs (Intel Xeon), summing to 5.5 min.", "PBEsol+U search for the lowest filling of the orbitals (11 atoms, 12 k-points, spin-polarised, light settings): 3.1 min on 4 vCPUs (Intel Xeon).", "r²SCAN single point with independent-particle optics, 2 runs (11 atoms, 192 k-points, spin-polarised): 3.3 min (1 k-point for the optics, 37 empty bands) and 14 min (70 empty bands, k·p interpolation between the k-points) on 16 vCPUs (Intel Xeon).", "Together these used 11 vCPU-hours."]}}